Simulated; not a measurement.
{"formula": "FrPrTe2", "space_group": "R-3m", "property": "relaxed structure and formation energy", "method": {"name": "r²SCAN+rVV10", "program": "our DFT code", "known_error": "On compounds with a large volume per atom in our tests, it missed measured formation enthalpies by 0.06 eV per atom and volumes by 1.7% on average."}, "notes": ["DFT took every step of the relaxation. No distortion of lower symmetry was looked for, except any that an order of spins or orbitals brings, so the crystal may be unstable against one.", "The values with spin–orbit coupling rest on a further run, with no atom moved. All the others leave it out. In our tests on six compounds, our DFT code and VASP differed by 0.01 eV per atom on average in the coupling's effect on the formation energy.", "The hull is built from a list of measured and predicted phases of these elements, in the same method. Most of those were relaxed by a learned potential and then loosely by DFT, which in a few left the potential's cell as it was.", "Nearly all the compounds of Fr from which the hull is built are copies of like elements' compounds, so a missing competing phase is likelier than usual.", "Pr is calculated as trivalent, with its 4f electrons held in the core, so their moment and levels are left out. Its PAW file is pslibrary's, regenerated with an added f projector that was set by agreement with VASP.", "Holding 4f in the core leaves false steps in formation energy from one lanthanide to the next. The energy above the hull mostly cancels these steps. A frozen 4f shell overstates the lanthanides' contraction. In our r²SCAN tests against measured cells, insulators' volumes were typically 2% too large with Pr or Nd and 1 to 2% too small with Dy to Tm, against 0.5% too large with Y, La or Lu.", "Francium has no stable isotope, so this crystal is radioactive.", "The gap in r²SCAN+rVV10 is typically 20 to 30% too narrow, by our tests.", "With spin–orbit coupling a gap in r²SCAN+rVV10 is usually too narrow, so it needn't be nearer the real one than the gap without.", "Its values with spin–orbit coupling are our DFT code's without it, plus the changes that VASP finds in r²SCAN, since our DFT code can't add it with our PAW files that hold 4f electrons in the core."], "caution": "Some of these results are doubtful; see the notes after them.", "values": {"formation_energy_eV_per_atom": -1.647, "energy_above_hull_meV_per_atom": 0, "band_gap_eV": 1.52, "gap_is_direct": false, "least_direct_gap_eV": 2.14, "density_g_per_cm3": 6.02, "volume_Å3_per_atom": 42.66, "magnetic_order_without_4f_moments": "none", "formation_energy_with_spin_orbit_eV_per_atom": -1.636, "band_gap_with_spin_orbit_eV": 1.23, "least_direct_gap_with_spin_orbit_eV": 1.85, "dimensions_of_bonding": 3, "is_polar": false, "nearest_neighbours_Å": {"Pr–Te": 3.22, "Fr–Te": 3.86}, "neighbours": {"Fr": "6 Te at 3.86 Å", "Pr": "6 Te at 3.22 Å [PrTe₆ octahedron]", "Te": "3 Pr at 3.22 Å and 3 Fr at 3.86 Å"}, "lowest_mixture_of_other_formulas": [{"formula": "FrPr3Te5", "space_group": "Pnma", "share_of_atoms": 0.75, "formation_energy_eV_per_atom": -1.679, "structure_is_by_analogy": true}, {"formula": "Fr2Te", "space_group": "Pnma", "share_of_atoms": 0.25, "formation_energy_eV_per_atom": -1.177, "structure_is_by_analogy": true}], "energy_above_that_mixture_meV_per_atom": -94}, "structure": {"cell": {"a": 4.662, "c": 27.198}, "sites": [["Fr", "3a", 0, 0, 0], ["Pr", "3b", 0, 0, 0.5], ["Te", "6c", 0, 0, 0.2315]], "relaxed_in": "r²SCAN+rVV10", "before_relaxation": {"source": "a guess, made by putting other elements into another crystal's structure, with its cell estimated from like compounds, by learned potentials and a fit to DFT's volumes", "space_group": "R-3m", "cell": {"a": 4.748, "c": 26.801}, "sites": [["Fr", "3a", 0, 0, 0], ["Pr", "3b", 0, 0, 0.5], ["Te", "6c", 0, 0, 0.2323]]}}, "notes_on_the_results": {"notes": ["Through its 6 Te, Pr shares edges with 6 Pr. That count leaves out Fr.", "The formation energy is relative to bcc Fr (a calculated form, as the solid has never been made), double hcp Pr and trigonal Te.", "Another structure of this formula, one built by analogy with a form of CsPrS₂, in space group P6_3/mmc, lies 2 meV per atom below the crystal, which counts as a tie, and has nearly the same volume.", "The relaxed crystal is itself among the listed phases, one built by analogy with a form of CsNdTe₂.", "No moments survive from a start with parallel spins.", "The band gap is indirect, from Γ to the zone-boundary point k = (0, 0.5, 1). The least direct gap lies at the zone-boundary point k = (0, 0.5, 1). Here k is in the reciprocal axes of the conventional cell.", "In VASP's r²SCAN, the gap with spin–orbit coupling is 1.28 eV, against 1.57 eV without it. Its band edges weren't searched for again with spin–orbit coupling, so its gap with that may be too wide."]}, "run_times": {"relaxation_and_ground_state": ["Our DFT code, r²SCAN+rVV10 single point (4 atoms, 50 k-points, spin-polarised): 44 s on 4 vCPUs (Intel Xeon).", "Our DFT code, r²SCAN+rVV10 relaxation, 2 runs (4 atoms): 61 s (50 k-points, 6 steps) and 66 s (256 k-points, 4 steps) on 4 vCPUs (Intel Xeon).", "Our DFT code, r²SCAN+rVV10 single point with band energies, 2 runs (4 atoms, 50 k-points): 15 s (bands at 13 k-points) and 20 s (bands at 48 k-points) on 4 vCPUs (Intel Xeon)."]}}